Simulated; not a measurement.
{"property": "migration barrier of a dopant or an impurity", "host": "Ru", "host_structure": "hcp", "guest": "Pt", "defect": "Pt on a site of Ru, paired with a vacancy of Ru", "definition": "The highest point of the lowest path that was found on which the guest can travel without end in at least one direction, counted from the defect's lowest form (a form is a relaxed local minimum). As for diffusion in equilibrium, the path needn't pass through that form, though a guest that starts there has to get out of it first. Only paths on which the vacancy stays within 3.8 Å of the guest's site count, so the path has any way that the vacancy needs round the guest as well as their exchange. It leaves out the energy to form the vacancy.", "method": "Plane-wave PAW DFT in our DFT code, on the host's r²SCAN lattice, with the supercell fixed and all atoms free. Forms were relaxed from many starts and joined by climbing-image elastic bands, in r²SCAN at 420 eV, in 96 sites with 2×2×2 k-points. In all it took 8 relaxations and 17 bands in r²SCAN. r²SCAN's barrier is from single points on the deciding structures, at 520 eV with 4×4×4 k-points. It has no spin polarisation. There is no zero-point, thermal, spin–orbit or added dispersion term.", "known_errors": "r²SCAN missed 10 measured activation energies of solutes in Cu and Al by 0.23 eV on average (at worst 0.56 too low). No other host was checked. The search can miss a lower form or path. A second one, with other random starts and twice the effort, moved 3 of 97 barriers by over 0.1 eV. VASP, on the same structures, came within 0.02 eV of 18 r²SCAN barriers of closed-shell defects in hosts with a gap, on average, and 0.11 at worst.", "migration_barrier_eV": {"r2SCAN": 2.49}, "r2SCAN_barrier_is_for_travel": "within the (0 0 1) plane", "highest_hop_in_which_the_guest_moves": {"top_over_the_lowest_form_eV": {"r2SCAN": 2.39}, "top_over_its_own_lower_end_in_r2SCAN_as_relaxed_eV": 2.25}, "diffusion_by_thermal_vacancies": {"about": "The activation energy is the formation energy, less the binding (positive if they attract), plus the migration barrier, all in r²SCAN.", "r2SCAN_vacancy_formation_eV": 2.89, "r2SCAN_binding_of_the_lowest_pair_eV": 0.28, "r2SCAN_activation_energy_eV": 5.1}, "directions": {"about": "These are r²SCAN's as relaxed, and those by extent count from form A. Directions and planes are in the conventional cell, and stand for their equivalents, which together may span more dimensions than one path does. All but the lowest had a lighter search, and so are upper bounds.", "r2SCAN_barriers_by_extent_of_travel_eV": {"within the (0 0 1) plane": 2.34, "in all three dimensions": 2.42}}, "path": {"about": "Structures and energies here are r²SCAN's as relaxed, before the final single points, and energies count from form A. A letter stands for all of a form's copies by symmetry, and a hop may be taken either way. Up to five of the lowest forms are listed, with those on the path. Other atoms than those named may lie well off their sites.", "forms": {"A": {"r2SCAN_energy_eV": 0.0, "is": "Pt on a site of Ru, with a site of Ru empty 2.7 Å from its own. Nearest to the guest are 11 Ru at 2.66 to 2.79 Å."}, "B": {"r2SCAN_energy_eV": -0.05, "is": "Pt on a site of Ru, with a site of Ru empty 2.6 Å from its own. Nearest to the guest are 11 Ru at 2.65 to 2.75 Å."}, "C": {"r2SCAN_energy_eV": 0.27, "is": "Pt on a site of Ru, with a site of Ru empty 3.8 Å from its own. Nearest to the guest are 12 Ru at 2.65 to 2.73 Å."}}, "hops": [{"hop": 1, "between": ["B", "C"], "largest_moves": "Ru by 2.7 Å", "r2SCAN_energies_along_it_eV": [-0.05, 0.44, 1.91, 2.34, 2.11, 1.4, 0.61, 0.27], "is_the_highest": true}, {"hop": 2, "between": ["B", "B"], "largest_moves": "Pt by 2.5 Å", "r2SCAN_energies_along_it_eV": [-0.05, 0.43, 1.67, 2.2, 1.65, 0.41, -0.05]}], "a_sequence_of_hops_that_repeats": [1, 1, 2], "at_the_highest_saddle": "Nearest to the guest are 12 Ru at 2.65 to 2.81 Å."}, "r2SCAN_as_relaxed_by_sites_in_the_supercell_eV": {"96": 2.4}, "structures": {"about": "The cells are the host's r²SCAN ones. The atoms are those within 4.5 Å of the guest, in Å from it, as r²SCAN relaxed them. The saddle needn't lie beside the lowest form.", "space_group": "P6_3/mmc (194)", "conventional_cell_ang": [[2.704, 0.0, 0.0], [-1.352, 2.342, 0.0], [0.0, 0.0, 4.261]], "supercell_ang": [[10.817, 0.0, 0.0], [-5.408, 9.368, 0.0], [0.0, 0.0, 12.784]], "lowest_form": ["Pt 0.00 0.00 0.00", "Ru -0.02 1.56 -2.15", "Ru -0.02 1.56 2.15", "Ru -1.36 -0.81 2.14", "Ru -1.36 -0.81 -2.14", "Ru 1.37 -0.82 -2.15", "Ru 1.37 -0.82 2.15", "Ru 1.37 2.32 0.00", "Ru -2.70 -0.03 0.00", "Ru -1.34 -2.38 0.00", "Ru 2.74 -0.04 0.00", "Ru 1.39 -2.42 0.00", "Ru -2.67 1.55 2.12", "Ru -2.67 1.55 -2.12", "Ru 2.72 1.53 -2.13", "Ru 2.72 1.53 2.13", "Ru 0.01 -3.16 -2.14", "Ru 0.01 -3.16 2.14", "Ru 0.02 -0.03 -4.26", "Ru 0.02 -0.03 4.26"], "highest_saddle": ["Pt 0.00 0.00 0.00", "Ru -1.43 -0.79 2.08", "Ru 1.31 -2.33 -0.08", "Ru -0.23 1.69 2.08", "Ru 1.35 2.33 -0.01", "Ru 1.31 -0.78 -2.23", "Ru 2.71 -0.01 -0.18", "Ru -0.04 1.58 -2.21", "Ru -1.40 -2.34 -0.07", "Ru -1.39 -0.77 -2.23", "Ru -2.76 0.00 -0.09", "Ru -1.44 2.38 -0.09", "Ru 1.85 0.48 2.06", "Ru -0.07 -3.14 2.05", "Ru 2.66 1.57 -2.22", "Ru -0.05 -3.11 -2.21", "Ru -2.82 1.58 2.05", "Ru -2.76 1.56 -2.21", "Ru 0.00 0.01 4.13", "Ru -0.04 0.01 -4.34"]}, "warnings_in_any_run_including_those_set_aside": {"cutoff_below_recommended": "The cutoff of 420 eV is below the recommended 500 eV.", "neb_end_point": "The last end point has a residual force of 0.157 eV/Å, so the barrier from this end point is underestimated."}, "run_times": ["a stretch of the search, which is many r²SCAN relaxations and elastic bands, in our DFT code, 2 runs (95 atoms): 4,078 to 6,380 s each on 16 vCPUs (AMD EPYC).", "r²SCAN single point, at the higher cutoff and on the finer mesh, in our DFT code, 7 runs (95 atoms): 224 to 315 s each on 16 vCPUs (AMD EPYC).", "r²SCAN relaxation and single point of a cell without the pair, in our DFT code, 3 runs (95 to 96 atoms): 349 to 405 s each on 16 vCPUs (AMD EPYC)."]}